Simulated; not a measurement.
{"formula": "OsSe2", "space_group": "Pa-3", "property": "Raman spectrum", "method": {"name": "harmonic modes at Γ, from force constants by perturbation theory in r²SCAN", "program": "The DFT code, with our own scripts for the modes and their symmetries", "known_error": "In our tests on 8 metals, half of 23 measured Raman lines were met within 2.1%, but three were 13 to 15% off."}, "notes": ["Only a few kinds of bond are examined in naming a mode's motion, so it may also stretch others.", "The lines' areas aren't calculated.", "The k-points can move a metal's low modes far: in our tests a denser mesh raised one by half in one metal, and made a large imaginary one real in another.", "The values leave out spin–orbit coupling."], "caution": "Some of these results are doubtful; see the notes after them.", "structure": {"cell": {"a": 5.976}, "sites": [["Os", "4a", 0, 0, 0], ["Se", "8c", 0.3784, 0.3784, 0.3784]], "relaxed_in": "r²SCAN", "starting_structure": "a measured one from the Crystallography Open Database"}, "values": {"lines_allowed_by_symmetry": 5, "strongest_line_cm-1": null, "strongest_line_percent_of_area": null, "strongest_line_efficiency_1e-9_per_cm_per_sr": null, "total_efficiency_1e-9_per_cm_per_sr": null, "lines": [{"frequency_cm-1": 214, "symmetry": "Ag", "kinetic_energy_and_motion": "Se 100%; stretches Se–Se"}, {"frequency_cm-1": 221, "symmetry": "Tg", "kinetic_energy_and_motion": "Se 100%"}, {"frequency_cm-1": 222, "symmetry": "Eg", "kinetic_energy_and_motion": "Se 100%; stretches Os–Se"}, {"frequency_cm-1": 243, "symmetry": "Tg", "kinetic_energy_and_motion": "Se 100%"}, {"frequency_cm-1": 272, "symmetry": "Tg", "kinetic_energy_and_motion": "Se 100%; stretches Os–Se"}], "optical_modes_by_where_symmetry_allows_them": {"Raman": "Ag + Eg + 3Tg", "infrared": "5Tu", "neither Raman nor infrared": "2Au + 2Eu"}}, "ground_state": {"method": "r²SCAN", "program": "dft", "energy_above_hull_meV_per_atom": 0, "magnetic_order": "none"}, "notes_on_the_results": {"notes": ["In r²SCAN the crystal has no gap, so any laser would be in resonance.", "A separate calculation of its harmonic spectrum, by frozen waves, found no imaginary mode at its own wavevectors.", "The remaining notes are on the crystal's structure and ground state.", "The ground state's bands, in r²SCAN, touch or overlap only slightly, and that functional can close a real gap.", "Spin–orbit coupling takes the ground state's density of states at the Fermi level from 0.02 to 0.20 per eV per atom."]}, "run_times": {"this_property": ["r²SCAN DFPT Γ-point phonons with their ground state (12 atoms, 432 k-points): 14 min on 16 vCPUs (Intel Xeon)."]}}